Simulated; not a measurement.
{"formula": "ZrIrAs", "space_group": "Imm2", "property": "plasma frequency and Fermi velocity", "method": {"name": "r²SCAN", "program": "The DFT code and BoltzTraP2 26.3.1", "known_error": "In our tests on 28 metals, its plasma frequencies missed the measured ones by 13% in the median and were mostly too high, most of all in the magnets Fe and FeSn, at 1.7 and 2.6 times the measured."}, "notes": ["BoltzTraP2 interpolated the bands from 317 irreducible k-points. The sums over the Fermi surface are at 300 K, without spin–orbit coupling. The plasma frequency is Drude's, unscreened. All electrons are taken to have one mean free path λ, which isn't calculated. Correlations that make electrons heavier are left out."], "values": {"plasma_frequency_eV": 3.56, "rms_fermi_velocity_1e5_m_per_s": 5.09, "resistivity_times_mean_free_path_1e-16_ohm_m2": 20.6, "lowest_plasma_frequency_eV": 3.3, "highest_plasma_frequency_eV": 3.72, "resistivity_times_mean_free_path_along_best_axis_1e-16_ohm_m2": 18.6, "resistivity_times_mean_free_path_along_worst_axis_1e-16_ohm_m2": 24.8}, "structure": {"cell": {"a": 4.138, "b": 6.954, "c": 7.245}, "sites": [["Zr", "2a", 0, 0, 0], ["Zr", "2b", 0, 0.5, 0.0736], ["Ir", "4d", 0, 0.2002, 0.3664], ["As", "4d", 0, 0.2577, 0.6969]], "relaxed_in": "r²SCAN", "starting_structure": "a calculated one from the Alexandria database"}, "ground_state": {"method": "r²SCAN", "program": "dft", "energy_above_hull_meV_per_atom": 68, "magnetic_order": "none"}, "notes_on_the_results": {"notes": ["The plasma frequency is 3.72 eV along a, 3.66 along b and 3.30 along c, with a root mean square of 3.56. On their own k-mesh, these sums have 0.33 states per eV and atom at the Fermi level.", "The resistivity times λ is 18.6 × 10⁻¹⁶ Ω m² along a, 19.4 along b and 24.8 along c, with a harmonic mean of 20.6.", "The remaining notes are on the crystal's structure and ground state.", "The crystal lies 68 meV per atom above another structure of this formula, one from the Materials Project in space group F-43m."]}, "run_times": {"this_property": ["r²SCAN single point with band energies (6 atoms, 500 k-points, bands at 136 k-points): 34 s on 4 vCPUs (Intel Xeon).", "r²SCAN single point with band energies, 2 runs (6 atoms, 500 k-points): 8 s (bands at 320 k-points) and 16 s (bands at 317 k-points) on 16 vCPUs.", "BoltzTraP2, band interpolation and Boltzmann transport, 2 runs (6 atoms, 4 bands): 4 s (136 irreducible k-points) and 4 s (317 irreducible k-points) on 4 vCPUs (AMD EPYC).", "Together these used 9.2 vCPU-minutes."]}}